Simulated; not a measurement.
{"formula": "CdZnSe2", "space_group": "I-42d", "property": "self-trapping of a carrier as a small polaron", "of": {"carrier": "hole"}, "method": {"name": "r²SCAN+rVV10 supercell at one k-point, searched from several distortions in PBEsol, with the carrier's self-interaction avoided by taking its energy from an orbital of the distorted, neutral cell and its forces from a run with a twentieth of it", "program": "VASP 6.6.1, with our DFT code for the permittivities", "known_error": "In 34 cases in oxides and halides, of which only three were free holes, it agreed with measurement on whether a carrier traps itself."}, "notes": ["A starting distortion around a single atom was calculated for Se, and for no other element.", "The remaining notes are on the crystal's structure and ground state.", "The gap in r²SCAN+rVV10 is typically 20 to 30% too narrow, by our tests."], "values": {"trapping_energy_eV": 0.0}, "structure": {"cell": {"a": 5.895, "c": 11.604}, "sites": [["Cd", "4a", 0, 0, 0], ["Zn", "4b", 0, 0, 0.5], ["Se", "8d", 0.278, 0.25, 0.125]], "relaxed_in": "r²SCAN+rVV10", "starting_structure": "a calculated one from the Alexandria database"}, "ground_state": {"method": "r²SCAN+rVV10", "program": "our DFT code", "energy_above_hull_meV_per_atom": 4, "magnetic_order": "none"}, "notes_on_the_results": {"notes": ["The supercell has 48 atoms, and its images lie 11.0 Å apart. In that cell, at one mean-value k-point, away from Γ, VASP relaxed three starting distortions with PBEsol, in which none bound the hole, and then the likeliest of them with r²SCAN+rVV10. In r²SCAN+rVV10, at that k-point, the undistorted cell's highest filled orbital is 80% on Se, 12% on Zn and 8% on Cd, counting only what lies within spheres about the atoms.", "No self-trapped hole was found. From the likeliest starting structure it spread too far to count as localised in both functionals, even when the forces that it exerts on the atoms were artificially increased. So the trapping energy is given as 0. A large polaron, wider than the cell, isn't ruled out."]}, "run_times": {"this_property": ["Our DFT code, r²SCAN single point, 2 runs (8 atoms): 6 s (75 k-points) and 8 s (200 k-points) on 4 vCPUs (AMD EPYC).", "Our DFT code, r²SCAN single point with band energies, 2 runs (8 atoms, 75 k-points): 6 s (bands at 3 k-points) and 10 s (bands at 49 k-points) on 4 vCPUs (AMD EPYC).", "Our DFT code, r²SCAN DFPT Γ-point phonons, permittivity and Born charges with their ground state (8 atoms, 147 k-points, further k-points of its own for the field's response): 54 s on 16 vCPUs (AMD EPYC).", "pydefect, finite-size charge corrections: 3 s on 4 vCPUs (AMD EPYC)."]}}